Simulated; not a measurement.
{"formula": "C10H18MgN12O6", "space_group": "P-1", "property": "orbital make-up of the electronic states", "method": {"name": "r²SCAN+rVV10, with Löwdin's projections of the states", "program": "our DFT code", "known_error": "In our tests on 61 crystals, our DFT code and VASP agreed within 0.05 eV on a centre and 1 point on a share nine times in ten, but another choice of orbitals often changes a share by 10 to 60% of itself, and typically moves a centre by 0.1 eV, or by 0.3 for an early metal's d and 0.7 for a metal's p."}, "notes": ["Our DFT code projects the states on free atoms' orbitals, made orthogonal by Löwdin's method, and our own script averages over energy, so counts and shares are approximate.", "A shell's centre is the mean energy of the middle 80% of its filled states, over all its element's atoms, and its marks are the means around their 10% and 90% points. Its count includes its share of the bonds, so a formally empty shell has one too.", "Energies are from the valence-band top, and states are counted down to −12 eV. A shell may have gaps between its marks, so its centre is a mean and needn't be a level. Weight in a distant band can pull a mark far out, and the centre too.", "The shares of the highest filled and the lowest empty state are means over any states that are degenerate with them. Those within 0.3 eV can differ, since a flatter band nearby can outweigh that state.", "The rest of the states lies in shells that aren't named, such as most elements' outer s, or in no orbital, as between the atoms. Most metals' empty p shells aren't projected on, so their neighbours' counts and shares take in part of that weight.", "The remaining notes are on the crystal's structure and ground state.", "In a crystal of molecules, the gap in r²SCAN+rVV10 was typically 35 to 45% narrower than by G₀W₀ in our tests."], "caution": "Some of these results are doubtful; see the notes after them.", "structure": {"cell": {"a": 7.652, "b": 7.791, "c": 8.494, "alpha": 62.24, "beta": 68.99, "gamma": 78.17}, "sites": [["Mg", "1a", 0, 0, 0], ["C", "2i", 0.177, 0.6356, 0.492], ["C", "2i", 0.2583, 0.5931, 0.7405], ["C", "2i", 0.3423, 0.7281, 0.3722], ["C", "2i", 0.4205, 0.6955, 0.62], ["C", "2i", 0.4585, 0.2609, 0.3059], ["O", "2i", 0.0543, 0.9801, 0.7517], ["O", "2i", 0.1245, 0.7227, 0.1098], ["O", "2i", 0.2556, 0.1116, 0.9012], ["N", "2i", 0.1374, 0.564, 0.6767], ["N", "2i", 0.2319, 0.1722, 0.2784], ["N", "2i", 0.2847, 0.1961, 0.3994], ["N", "2i", 0.3676, 0.2199, 0.1188], ["N", "2i", 0.4643, 0.758, 0.4351], ["N", "2i", 0.4881, 0.723, 0.8686], ["H", "2i", 0.0343, 0.0704, 0.2746], ["H", "2i", 0.0503, 0.6069, 0.1711], ["H", "2i", 0.0772, 0.6211, 0.4361], ["H", "2i", 0.1364, 0.0663, 0.6302], ["H", "2i", 0.2509, 0.7018, 0.0334], ["H", "2i", 0.2281, 0.5329, 0.8904], ["H", "2i", 0.3075, 0.1569, 0.9652], ["H", "2i", 0.3412, 0.148, 0.7733], ["H", "2i", 0.3753, 0.7805, 0.2224]], "relaxed_in": "r²SCAN+rVV10", "starting_structure": "a measured one from the Crystallography Open Database"}, "values": {"filled_shells": {"C 2p": {"electrons_per_atom": 2.7, "centre_eV": -5.31, "lower_mark_eV": -10.7, "upper_mark_eV": -0.7}, "O 2p": {"electrons_per_atom": 5.1, "centre_eV": -3.54, "lower_mark_eV": -7.3, "upper_mark_eV": -1.0}, "N 2p": {"electrons_per_atom": 3.4, "centre_eV": -3.68, "lower_mark_eV": -9.6, "upper_mark_eV": -0.7}, "H 1s": {"electrons_per_atom": 0.5, "centre_eV": -6.23, "lower_mark_eV": -8.9, "upper_mark_eV": -3.2}}, "shares_within_0.3_eV_of_the_valence_band_top_percent": {"N 2p": 43, "C 2p": 40, "O 2p": 7, "H 1s": 3, "the rest": 6}, "shares_within_0.3_eV_of_the_conduction_band_bottom_percent": {"N 2p": 58, "C 2p": 38, "the rest": 4}, "shares_of_the_highest_filled_state_percent": {"C 2p": 66, "N 2p": 28, "O 2p": 4, "the rest": 2}, "shares_of_the_lowest_empty_state_percent": {"N 2p": 60, "C 2p": 36, "the rest": 4}}, "ground_state": {"method": "r²SCAN+rVV10", "program": "our DFT code", "energy_above_hull_meV_per_atom": 205, "magnetic_order": "none"}, "notes_on_the_results": {"notes": ["What a shell has below the lowest energy that is counted, as in the 2s bands of N, O and F, is left out, so its count can be short. That limit may run through a band here, so the marks and centres of C 2p may depend on it.", "The remaining notes are on the crystal's structure and ground state.", "Its volume ends 10% smaller than in the measured structure from which it began. The calculation leaves out thermal and zero-point expansion."]}, "run_times": {"this_property": ["Our DFT code, r²SCAN+rVV10 single point with density of states (47 atoms, 4×4×4 k-mesh, 576-point k-mesh for the density of states): 3.1 min on 16 vCPUs (Intel Xeon)."]}}